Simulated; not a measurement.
{"formula": "YIr2CuB", "space_group": "P4/mmm", "property": "orbital make-up of the electronic states", "method": {"name": "r²SCAN, with Löwdin's projections of the states", "program": "our DFT code", "known_error": "In our tests on 61 crystals, our DFT code and VASP agreed within 0.05 eV on a centre and 1 point on a share nine times in ten, but another choice of orbitals often changes a share by 10 to 60% of itself, and typically moves a centre by 0.1 eV, or by 0.3 for an early metal's d and 0.7 for a metal's p."}, "notes": ["Our DFT code projects the states on free atoms' orbitals, made orthogonal by Löwdin's method, and our own script averages over energy, so counts and shares are approximate.", "A shell's centre is the mean energy of the middle 80% of its filled states, over all its element's atoms, and its marks are the means around their 10% and 90% points. Its count includes its share of the bonds, so a formally empty shell has one too.", "Energies are from the Fermi level, and states are counted down to −12 eV, or −17 for Y 4d and B 2p. A shell may have gaps between its marks, so its centre is a mean and needn't be a level. Weight in a distant band can pull a mark far out, and the centre too.", "Densities of states are of both spins, and are converged to about 5%, except beside narrow peaks and in dips. Those at the Fermi level are averaged over about 0.1 eV, so beside a steep edge they take in its tail.", "The rest of the states lies in shells that aren't named, such as most elements' outer s, or in no orbital, as between the atoms. Most metals' empty p shells aren't projected on, so their neighbours' counts and shares take in part of that weight.", "The d shell of Y is wide enough to take in part of the neighbours' states, so its weight in the filled states and at the Fermi level can be too high.", "These states are calculated without spin–orbit coupling, which would split Ir 5d."], "values": {"filled_shells": {"Y 4d": {"electrons_per_atom": 2.0, "centre_eV": -3.64, "lower_mark_eV": -6.4, "upper_mark_eV": -1.6}, "Ir 5d": {"electrons_per_atom": 8.0, "centre_eV": -3.4, "lower_mark_eV": -6.1, "upper_mark_eV": -1.5}, "Cu 3d": {"electrons_per_atom": 9.7, "centre_eV": -3.68, "lower_mark_eV": -4.9, "upper_mark_eV": -2.4}, "B 2p": {"electrons_per_atom": 2.8, "centre_eV": -5.25, "lower_mark_eV": -7.4, "upper_mark_eV": -1.6}}, "states_at_the_fermi_level_per_eV_per_atom": 0.15, "mean_states_per_eV_per_atom_in_ranges_from_the_fermi_level": {"−1.5 to 0 eV": 0.35, "−0.3 to 0 eV": 0.14, "0 to 0.3 eV": 0.19, "0 to 1.5 eV": 0.48}, "shares_at_the_fermi_level_percent": {"Ir 5d": 40, "B 2p": 14, "Y 4d": 12, "Cu 3d": 6, "the rest": 27}, "states_at_the_fermi_level_per_eV_per_atom_of_its_element": {"Y 4d": 0.09, "Ir 5d": 0.15, "Cu 3d": 0.046, "B 2p": 0.1}}, "structure": {"cell": {"a": 4.186, "c": 4.168}, "sites": [["Y", "1a", 0, 0, 0], ["Ir", "2e", 0, 0.5, 0.5], ["Cu", "1c", 0.5, 0.5, 0], ["B", "1d", 0.5, 0.5, 0.5]], "relaxed_in": "r²SCAN", "starting_structure": "a calculated one from the Alexandria database"}, "ground_state": {"method": "r²SCAN", "program": "our DFT code", "energy_above_hull_meV_per_atom": 106, "magnetic_order": "none"}, "notes_on_the_results": {"notes": ["Within 1.5 eV of the Fermi level the density of states, per eV and atom and averaged over about 0.1 eV, is highest (1.24) at −1.45 eV. Within 1.5 eV of the Fermi level it is lowest (0.14) at −0.05 eV."]}, "run_times": {"this_property": ["Our DFT code, r²SCAN single point with density of states (5 atoms, 9×9×9 k-mesh, 16×16×16 k-mesh for the density of states): 20 s on 4 vCPUs (AMD EPYC)."]}}